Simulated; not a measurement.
{"formula": "CaLa4Y3Te8", "space_group": "R-3m", "property": "electric field gradients and quadrupole couplings", "method": {"name": "r²SCAN+rVV10", "program": "dft", "known_error": "In our tests on 74 crystals, 83 quadrupole couplings of various elements lay typically 10% from the measured ones, and within 25% four times in five, though small ones can be far off."}, "notes": ["The gradients are for atoms at rest. Vzz is the tensor's principal value of largest size. A coupling is the size of eQVzz/h, for the isotope's tabulated quadrupole moment Q (Stone, IAEA, INDC(NDS)-0833, 2021). A site's number counts its element's sites in the structure's order.", "Spin–orbit coupling is left out, which can move the gradients at and beside Te. In our tests it moved some heavy elements' by next to nothing, and Bi's in Bi₂Se₃ by over half."], "caution": "Some of these results are doubtful; see the notes after them.", "values": {"sites": {"Ca": {"Vzz_1e21_V_per_m2": 0.0}, "La1": {"Vzz_1e21_V_per_m2": -0.61, "asymmetry": 0.0, "Vzz_axis": "along c", "isotope": "139La", "quadrupole_coupling_size_MHz": 3.05, "highest_NQR_line_MHz": 0.653}, "La2": {"Vzz_1e21_V_per_m2": -0.5, "asymmetry": 0.3, "Vzz_axis": "at 50° to its shortest bond (to Te)", "isotope": "139La", "quadrupole_coupling_size_MHz": 2.51, "highest_NQR_line_MHz": 0.534}, "Y": {"Vzz_1e21_V_per_m2": -0.26, "asymmetry": 0.88}, "Te1": {"Vzz_1e21_V_per_m2": null}, "Te2": {"Vzz_1e21_V_per_m2": -2.39, "asymmetry": 0.01}}}, "structure": {"cell": {"a": 8.887, "c": 22.134}, "sites": [["Ca", "3a", 0, 0, 0], ["La", "3b", 0, 0, 0.5], ["La", "9d", 0.5, 0, 0.5], ["Y", "9e", 0.5, 0, 0], ["Te", "6c", 0, 0, 0.2557], ["Te", "18h", 0.1661, 0.8339, 0.5889]], "relaxed_in": "r²SCAN+rVV10", "starting_structure": "a calculated one from the Alexandria database"}, "ground_state": {"method": "r²SCAN+rVV10", "program": "dft", "energy_above_hull_meV_per_atom": 20, "magnetic_order": "none"}, "notes_on_the_results": {"notes": ["In 10²¹ V/m², Vzz comes out as +0.01 (asymmetry 0.00) at Te1. That isn't given as a value, since it changes much with the k-points.", "At La2, a coarser mesh of k-points changes the gradient by 18%.", "At Ca, Vzz is under 0.005 in size, and is counted as zero.", "At Y and Te2, a coarser mesh of k-points may change the gradient by up to a quarter, or by 0.04 × 10²¹ V/m² where it is small.", "Where the asymmetry is near 1, Vzz's sign and axis say little."]}, "run_times": {"this_property": ["r²SCAN+rVV10 single point with electric field gradients, 2 runs (16 atoms): 13 s (7×7×7 k-mesh) and 21 s (6×6×6 k-mesh) on 16 vCPUs."]}}